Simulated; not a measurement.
{"formula": "LaCo5", "space_group": "Imma", "property": "magnetic moments under pressure", "method": {"name": "r²SCAN, from cells of slightly less and more volume with the shape and atoms relaxed, at 0 K", "program": "dft", "known_error": "In our tests of r²SCAN on three strongly magnetic metals, the net moment's fall with pressure was within 12% of the measured one in two of them, but three times too small in YFe₂, and in 29 crystals whose d ln m/d ln V was 1 or more, another meta-GGA found no magnetic order in half, and typically differed by a factor of two in the rest."}, "notes": ["The remaining notes are on the crystal's structure and ground state.", "r²SCAN puts the magnetic metals Cr, Fe and Co too low in energy beside many of their compounds, so one that has been made can seem unstable, most of all where that element is among its competing phases.", "r²SCAN can give a metal moments that are too large, or that the real one lacks, and can choose the wrong order."], "values": {"log_moment_slope_with_log_volume": 0.63, "hydrostatic_bulk_modulus_GPa": 124}, "measured": ["The measured bulk modulus is 104 GPa, fitted across a slight collapse near 10 GPa, at room temperature, by x-ray diffraction under pressure, on a powder, for the crystal whose published structure has space group P6/mmm (Stillwell et al., arXiv:1511.03192, 2015).", "A bulk modulus that is fitted to volumes under pressure depends on how fast the fit lets it rise with pressure, and can be off by several per cent. At room temperature it also tends to lie below its value at 0 K.", "Measured on LaCo5 (hexagonal CaCu5-type, P6/mmm): bulk modulus 104 GPa (powder, 300 K, angle-dispersive synchrotron x-ray diffraction in diamond anvil cell)."], "structure": {"cell": {"a": 7.782, "b": 8.913, "c": 5.07}, "sites": [["La", "4e", 0, 0.25, 0.7221], ["Co", "4c", 0.25, 0.25, 0.25], ["Co", "8f", 0.2561, 0, 0], ["Co", "8h", 0, 0.0885, 0.2051]], "relaxed_in": "r²SCAN", "starting_structure": "a calculated one from the Materials Project"}, "ground_state": {"method": "r²SCAN", "program": "dft", "energy_above_hull_meV_per_atom": 65, "magnetic_order": "ferromagnetic"}, "notes_on_the_results": {"notes": ["With 2% less and more volume (steps of 0.02 in ln V), and the shape and atoms relaxed, in the same magnetic order, the pressure changes by +2.59 and −2.39 GPa, which is a bulk modulus of 124 GPa. Each 1% of volume changes a by 0.16%, b by 0.48% and c by 0.36%.", "The integral of the spin density's size, which is 1.76 μB per atom, changes by −1.29% when squeezed and by +1.21% when stretched, so d ln m/d ln V is 0.63. The net moment changes by −0.075 and +0.066 μB per formula unit.", "The remaining notes are on the crystal's structure and ground state.", "The crystal's relaxation began in space group Imm2 with 12 atoms in the primitive cell, and ended within 0.03 Å of the higher symmetry of space group Imma."]}, "run_times": {"this_property": ["r²SCAN relaxation in a fixed cell, 8 runs (12 atoms, 576 k-points, spin-polarised): from 85 s (2 steps) to 2.9 min (5 steps) on 16 vCPUs (AMD EPYC), summing to 15 min."]}}